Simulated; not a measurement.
{"formula": "Mg3Ni4P4", "space_group": "Immm", "property": "plasma frequency and Fermi velocity", "method": {"name": "r²SCAN", "program": "The DFT code and BoltzTraP2 26.3.1", "known_error": "In our tests on 28 metals, its plasma frequencies missed the measured ones by 13% in the median and were mostly too high, most of all in the magnets Fe and FeSn, at 1.7 and 2.6 times the measured."}, "notes": ["BoltzTraP2 interpolated the bands from 1737 irreducible k-points. The sums over the Fermi surface are at 300 K, without spin–orbit coupling. The plasma frequency is Drude's, unscreened. All electrons are taken to have one mean free path λ, which isn't calculated. Correlations that make electrons heavier are left out."], "values": {"plasma_frequency_eV": 3.72, "rms_fermi_velocity_1e5_m_per_s": 4.24, "resistivity_times_mean_free_path_1e-16_ohm_m2": 15.8, "lowest_plasma_frequency_eV": 2.68, "highest_plasma_frequency_eV": 4.5, "resistivity_times_mean_free_path_along_best_axis_1e-16_ohm_m2": 11.3, "resistivity_times_mean_free_path_along_worst_axis_1e-16_ohm_m2": 26.9}, "structure": {"cell": {"a": 3.756, "b": 6.306, "c": 12.215}, "sites": [["Mg", "2a", 0, 0, 0], ["Mg", "4j", 0.5, 0, 0.3759], ["Ni", "8l", 0, 0.301, 0.3252], ["P", "4h", 0, 0.1908, 0.5], ["P", "4i", 0, 0, 0.2227]], "relaxed_in": "r²SCAN", "starting_structure": "a calculated one from the Alexandria database"}, "ground_state": {"method": "r²SCAN", "program": "dft", "energy_above_hull_meV_per_atom": 48, "magnetic_order": "none"}, "notes_on_the_results": {"notes": ["The plasma frequency is 4.50 eV along a, 3.74 along c and 2.68 along b, with a root mean square of 3.72. On their own k-mesh, these sums have 0.39 states per eV and atom at the Fermi level.", "The resistivity times λ is 11.3 × 10⁻¹⁶ Ω m² along a, 15.5 along c and 26.9 along b, with a harmonic mean of 15.8."]}, "run_times": {"this_property": ["r²SCAN single point with band energies, 8 runs (11 atoms, 432 k-points): from 9 s (bands at 93 k-points) to 21 s (bands at 598 k-points) on 16 vCPUs (AMD EPYC), summing to 1.9 min.", "BoltzTraP2, band interpolation and Boltzmann transport, 4 runs (11 atoms, 5 bands): from 5 s (93 irreducible k-points) to 19 s (1,737 irreducible k-points) on 4 vCPUs (AMD EPYC), summing to 36 s.", "Together these used 32 vCPU-minutes."]}}